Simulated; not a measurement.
{"material": "amorphous SiO₂/largely crystalline HfO₂ with an oxide layer of 50% Gd and 50% Nb", "family": "dipole layers between amorphous silica and largely crystalline hafnia", "design": {"dopant": "Nb", "codopant": "Gd", "share": 50}, "added_cations_1e14_per_cm2": {"Gd": 3.63, "Nb": 3.63}, "method": "Learned potentials made this structure. NEP89 quenched the two films, and PET-MAD relaxed them, and then, with every mass set to 25 u, melted the middle of the stack at 5000 K, held it at 3200 K for 4.5 ps, cooled it to 1400 K in 9 ps and then to 100 K, and relaxed it. r²SCAN in VASP at 420 eV (PAW, Γ point, dipole correction) then relaxed it for up to 12 steps, towards 0.12 eV/Å. Atoms tagged 0 stayed where the potentials put them, and those tagged 2 moved as one body. A threshold shift is the vacuum step of a blank, which is the same stack with a layer of HfO₂, less this stack's. The learned potential is poor for open 4f shells, so it melted Y in place of Gd, and only the DFT relaxation tells the two apart. There Gd is trivalent, with its 4f electrons held in the core, so their levels are left out of the gap. Our DFT code has no PAW file of Eu, Gd or Yb with 4f in the core, so VASP calculated these cells. The undoped ones are our DFT code's.", "check_against_measurements": "This method missed its check: for six elements, differences between mean shifts were 0.32 V off, where 0.25 was allowed and predicting no change gives 0.44. That supports a large change's direction, and not its size. The other quantities are unchecked. Measured with Gd alone, in other stacks: about −0.35 V from a cap of unknown dose, though +0.11 V without the gate's silicon overlayer (Caraveo-Frescas et al., Applied Physics Letters, 2012). No measured shift was compared for Nb.", "limits": "There is no silicon channel, gate metal or fixed charge, and the layer was put at the interface by hand. The potentials have no explicit long-range electrostatics. PET-MAD's energies favour large dipoles more than r²SCAN's do, so it probably exaggerates differences between layers. The slab's free faces can set its gap. The melt's height is fixed by an assumed volume for each oxide, which the added thickness mostly repeats.", "note": "This is one small glass. Its step scatters from glass to glass by 0.6 to 1.2 V, depending on the layer, so only the mean of many is a prediction. A state's shares are of its weight inside VASP's PAW spheres, and another division would give other shares.", "zero_of_the_shifts": "The blank only adds HfO₂ to HfO₂, which should shift nothing, yet its vacuum step lies 0.26 ± 0.05 V from that of the stack with no layer, for an unknown cause. So the zero of these shifts is unsure by about that much, and those from the blank were mostly more negative than the measured ones. This layer's mean shift is negative from the blank and positive from the stack with no layer, so the calculation doesn't show which way it moves a threshold.", "threshold_shift_of_all_cells_V": {"mean": -0.213, "standard_error": 0.074, "cells": 127, "mean_from_the_stack_with_no_layer": 0.05}, "r2SCAN": {"vacuum_step_hafnia_less_silica_eV": -1.37, "slab_gap_eV": 3.262, "highest_filled_state_shares": {"O": 0.95, "Si": 0.0, "Hf": 0.05, "Nb": 0.0, "Gd": 0.0}, "lowest_empty_state_shares": {"O": 0.17, "Si": 0.01, "Hf": 0.01, "Nb": 0.79, "Gd": 0.02}, "threshold_shift_V": -0.189, "largest_force_left_eV_per_angstrom": 0.104, "dopants": {"Gd": {"effective_coordination_number": 5.46, "oxygen_bond_angstrom": 2.314, "share_of_its_oxygens_on_Si": 0.25, "share_of_its_oxygens_on_Hf": 0.5}, "Nb": {"effective_coordination_number": 4.99, "oxygen_bond_angstrom": 1.951, "share_of_its_oxygens_on_Si": 0.39, "share_of_its_oxygens_on_Hf": 0.33}}, "Si_O_Si_bridges": 42, "oxygens_on_one_Si": 12, "O_O_bonds": 0}, "structure_from_the_learned_potentials": {"cell_angstrom": [10.5, 10.5, 29.0], "elements": "O O Si O O O O Si Si O O Si O O O Si O O Si Si Si O O Si O O O Si O O Si Si O O O O O Si Si O O O Si Si O O Si O O Si O O O O O O O O O Si O Si Si O O O O Si Si O O Si O Hf O Hf O Hf Hf O O Hf Hf O O O O Hf O O O O O O O Hf O Hf O Hf O Hf O O Hf O O Hf O O O Hf O Hf O O O O O Hf O O O Hf O O O O Hf Hf O Hf Hf Hf O O O Hf O O O O O Hf Nb O O O Gd Nb Nb Gd Gd O O O O O O O O O O O Gd Nb O O", "tags": "011101000101001110010010000011001100010010101110111010100001101011110111112211121121222211222112111112122111222222221111121112121221121222211222111111111111111111111111", "positions_angstrom": [[2.293, 9.936, 6.982], [7.582, 0.637, 9.969], [5.39, 8.239, 13.134], [3.049, 5.788, 10.462], [10.026, 10.475, 7.188], [8.159, 2.206, 14.64], [7.614, 9.796, 5.879], [3.198, 8.731, 6.388], [0.568, 2.601, 8.456], [4.545, 1.604, 12.508], [9.346, 1.275, 5.091], [4.371, 0.165, 11.785], [1.461, 1.271, 8.463], [9.196, 4.045, 5.222], [4.743, 3.96, 13.622], [6.287, 6.192, 9.556], [0.506, 6.21, 15.694], [6.15, 9.936, 8.035], [1.002, 10.329, 7.882], [7.326, 4.653, 10.981], [3.392, 6.002, 7.264], [3.493, 7.612, 7.541], [7.616, 4.647, 12.522], [0.441, 7.893, 5.588], [5.853, 1.203, 6.073], [0.282, 7.858, 7.23], [1.754, 5.787, 7.331], [6.083, 5.442, 6.53], [7.806, 6.042, 10.172], [4.828, 0.339, 10.216], [0.398, 6.431, 8.04], [9.341, 2.633, 6.012], [5.772, 4.87, 10.413], [3.452, 3.4, 11.006], [2.081, 8.043, 5.316], [0.166, 2.857, 6.914], [4.703, 9.292, 5.906], [3.015, 4.348, 9.7], [6.062, 10.117, 6.418], [10.09, 9.16, 5.007], [10.125, 3.772, 16.458], [6.029, 2.026, 8.534], [3.912, 7.132, 10.758], [9.2, 10.286, 5.782], [0.81, 9.453, 9.246], [1.552, 3.754, 9.167], [1.5, 9.394, 12.789], [9.614, 5.577, 7.444], [8.902, 1.518, 11.975], [3.83, 3.06, 12.585], [9.841, 2.188, 9.455], [6.267, 6.156, 7.973], [4.35, 7.252, 12.318], [4.55, 5.86, 6.063], [2.867, 10.117, 12.226], [10.116, 6.56, 5.076], [7.469, 5.895, 5.757], [5.995, 3.833, 6.534], [8.076, 2.392, 6.991], [6.118, 0.56, 9.237], [5.493, 9.647, 12.338], [9.087, 5.544, 5.868], [8.564, 1.876, 10.404], [3.85, 4.76, 8.234], [0.879, 8.35, 11.709], [2.9, 8.257, 10.197], [5.302, 7.396, 9.958], [1.277, 8.219, 10.15], [6.465, 2.39, 7.016], [7.788, 3.27, 10.33], [0.585, 6.834, 9.58], [9.966, 5.021, 15.433], [6.244, 4.696, 20.232], [8.09, 0.863, 19.84], [4.596, 0.591, 21.984], [8.088, 1.852, 23.563], [10.098, 8.617, 16.365], [1.112, 6.119, 19.848], [2.731, 3.369, 18.656], [6.334, 3.004, 23.992], [3.103, 6.46, 15.883], [6.38, 8.746, 18.638], [9.835, 4.438, 22.46], [9.754, 9.952, 20.264], [4.596, 5.84, 21.978], [9.842, 0.562, 23.937], [1.085, 0.596, 21.979], [4.59, 7.1, 23.56], [8.059, 2.175, 18.058], [2.874, 7.236, 20.04], [9.844, 8.253, 23.99], [8.092, 8.568, 22.176], [4.593, 8.567, 22.171], [6.445, 9.965, 20.316], [6.379, 2.005, 19.986], [4.589, 1.853, 23.563], [4.624, 7.526, 18.167], [4.596, 6.051, 19.805], [6.277, 8.91, 16.524], [6.304, 3.448, 18.492], [2.872, 8.862, 16.628], [1.086, 1.853, 23.561], [8.075, 10.105, 18.185], [1.085, 3.32, 22.17], [1.088, 7.104, 23.556], [2.835, 10.008, 20.369], [1.165, 7.498, 18.131], [9.856, 3.503, 18.569], [6.345, 0.562, 23.934], [4.588, 3.314, 22.168], [2.838, 5.811, 23.922], [9.841, 9.69, 22.463], [8.084, 5.846, 21.979], [2.837, 4.434, 22.457], [8.086, 3.319, 22.172], [1.08, 5.844, 21.976], [0.143, 4.258, 14.123], [2.9, 4.693, 20.289], [9.875, 7.244, 19.966], [9.866, 8.713, 18.537], [4.508, 4.78, 18.159], [2.839, 8.25, 23.988], [2.774, 1.99, 20.155], [4.572, 0.927, 19.898], [9.752, 2.025, 20.054], [6.339, 5.811, 23.936], [9.822, 4.732, 20.292], [6.339, 8.252, 23.993], [2.852, 8.813, 18.724], [6.344, 9.686, 22.465], [8.097, 0.595, 21.981], [1.02, 0.879, 19.884], [8.095, 6.105, 19.804], [6.337, 4.437, 22.462], [0.295, 10.448, 12.998], [9.836, 3.004, 23.99], [2.839, 0.561, 23.93], [8.09, 7.1, 23.564], [2.838, 3.002, 23.988], [8.063, 4.699, 18.372], [4.618, 10.006, 18.5], [1.091, 8.57, 22.166], [9.835, 5.812, 23.932], [2.842, 9.686, 22.463], [4.577, 7.685, 16.102], [6.126, 3.16, 16.35], [2.492, 3.326, 16.342], [4.5, 2.291, 18.358], [7.32, 1.039, 16.331], [1.313, 7.879, 15.973], [9.294, 0.878, 13.727], [7.9, 7.853, 15.427], [7.032, 4.141, 14.414], [8.497, 5.627, 15.254], [8.338, 10.116, 14.69], [1.036, 2.228, 18.334], [1.09, 9.964, 18.471], [0.242, 1.432, 15.022], [1.586, 8.578, 14.217], [1.097, 4.736, 18.449], [6.826, 7.713, 13.578], [8.102, 7.537, 18.181], [6.33, 7.214, 20.017], [5.738, 6.237, 15.724], [4.26, 4.533, 15.852], [1.238, 2.957, 14.967], [4.52, 8.606, 14.483], [2.427, 2.853, 13.494]]}, "structure_after_r2SCAN": {"cell_angstrom": [10.5, 10.5, 29.0], "elements": "O O Si O O O O Si Si O O Si O O O Si O O Si Si Si O O Si O O O Si O O Si Si O O O O O Si Si O O O Si Si O O Si O O Si O O O O O O O O O Si O Si Si O O O O Si Si O O Si O Hf O Hf O Hf Hf O O Hf Hf O O O O Hf O O O O O O O Hf O Hf O Hf O Hf O O Hf O O Hf O O O Hf O Hf O O O O O Hf O O O Hf O O O O Hf Hf O Hf Hf Hf O O O Hf O O O O O Hf Nb O O O Gd Nb Nb Gd Gd O O O O O O O O O O O Gd Nb O O", "tags": "011101000101001110010010000011001100010010101110111010100001101011110111112211121121222211222112111112122111222222221111121112121221121222211222111111111111111111111111", "positions_angstrom": [[2.293, 9.936, 6.982], [7.553, 0.673, 9.962], [5.364, 8.369, 12.98], [3.055, 5.802, 10.428], [10.026, 10.475, 7.188], [8.112, 2.51, 14.553], [7.614, 9.796, 5.879], [3.198, 8.731, 6.388], [0.568, 2.601, 8.456], [4.559, 1.683, 12.485], [9.346, 1.275, 5.091], [4.327, 0.287, 11.673], [1.461, 1.271, 8.463], [9.196, 4.045, 5.222], [4.775, 4.15, 13.432], [6.302, 6.294, 9.546], [0.447, 6.567, 15.463], [6.15, 9.936, 8.035], [1.002, 10.329, 7.882], [7.455, 4.74, 10.84], [3.392, 6.002, 7.264], [3.493, 7.612, 7.541], [7.908, 4.662, 12.335], [0.441, 7.893, 5.588], [5.853, 1.203, 6.073], [0.282, 7.858, 7.23], [1.754, 5.787, 7.331], [6.083, 5.442, 6.53], [7.857, 6.172, 10.067], [4.738, 0.461, 10.106], [0.398, 6.431, 8.04], [9.341, 2.633, 6.012], [5.846, 4.993, 10.466], [3.487, 3.409, 10.918], [2.081, 8.043, 5.316], [0.166, 2.857, 6.914], [4.703, 9.292, 5.906], [2.998, 4.363, 9.662], [6.062, 10.117, 6.418], [10.09, 9.16, 5.007], [10.094, 4.138, 16.251], [6.029, 2.026, 8.534], [3.887, 7.163, 10.717], [9.2, 10.286, 5.782], [0.775, 9.459, 9.226], [1.533, 3.769, 9.156], [1.418, 9.655, 12.638], [9.614, 5.577, 7.444], [8.756, 1.769, 11.906], [3.854, 3.157, 12.504], [9.85, 2.166, 9.441], [6.267, 6.156, 7.973], [4.328, 7.296, 12.274], [4.55, 5.86, 6.063], [2.806, 10.299, 12.057], [10.116, 6.56, 5.076], [7.469, 5.895, 5.757], [5.995, 3.833, 6.534], [8.076, 2.392, 6.991], [6.096, 0.571, 9.218], [5.46, 9.718, 12.099], [9.087, 5.544, 5.868], [8.505, 1.965, 10.304], [3.85, 4.76, 8.234], [0.811, 8.491, 11.678], [2.848, 8.269, 10.185], [5.27, 7.468, 9.909], [1.23, 8.24, 10.142], [6.465, 2.39, 7.016], [7.796, 3.383, 10.06], [0.572, 6.834, 9.584], [9.953, 5.354, 15.18], [6.16, 5.205, 20.002], [8.004, 1.366, 19.623], [4.495, 1.14, 21.743], [7.987, 2.402, 23.322], [9.995, 8.986, 16.213], [1.018, 6.609, 19.626], [2.634, 3.862, 18.452], [6.233, 3.553, 23.75], [3.01, 6.878, 15.759], [6.283, 9.224, 18.476], [9.733, 4.988, 22.219], [9.66, 10.47, 20.039], [4.494, 6.39, 21.737], [9.74, 1.112, 23.696], [0.983, 1.145, 21.738], [4.489, 7.65, 23.319], [7.96, 2.629, 17.864], [2.778, 7.736, 19.851], [9.742, 8.803, 23.749], [7.99, 9.118, 21.935], [4.492, 9.117, 21.93], [6.356, 10.48, 20.097], [6.285, 2.502, 19.765], [4.488, 2.402, 23.322], [4.538, 8.006, 18.042], [4.503, 6.54, 19.595], [6.157, 9.396, 16.363], [6.22, 3.924, 18.286], [2.827, 9.324, 16.461], [0.984, 2.403, 23.32], [7.992, 10.553, 17.997], [0.984, 3.869, 21.929], [0.986, 7.653, 23.315], [2.732, 10.536, 20.139], [1.109, 7.962, 17.956], [9.762, 3.972, 18.36], [6.243, 1.112, 23.693], [4.486, 3.864, 21.927], [2.736, 6.36, 23.681], [9.74, 10.24, 22.222], [7.982, 6.396, 21.738], [2.735, 4.983, 22.216], [7.984, 3.868, 21.931], [0.978, 6.393, 21.735], [0.158, 4.546, 13.912], [2.802, 5.213, 20.06], [9.773, 7.739, 19.717], [9.764, 9.206, 18.328], [4.425, 5.255, 17.959], [2.737, 8.8, 23.747], [2.672, 2.495, 19.935], [4.47, 1.439, 19.672], [9.66, 2.53, 19.834], [6.237, 6.36, 23.695], [9.718, 5.245, 20.061], [6.237, 8.802, 23.752], [2.769, 9.297, 18.544], [6.242, 10.235, 22.224], [7.995, 1.145, 21.74], [0.926, 1.373, 19.651], [7.999, 6.584, 19.568], [6.235, 4.987, 22.221], [0.24, 10.741, 12.79], [9.734, 3.554, 23.749], [2.737, 1.111, 23.689], [7.988, 7.65, 23.323], [2.736, 3.552, 23.747], [7.976, 5.164, 18.149], [4.534, 10.49, 18.306], [0.989, 9.12, 21.925], [9.733, 6.361, 23.691], [2.74, 10.236, 22.222], [4.501, 8.147, 15.962], [6.038, 3.57, 16.183], [2.442, 3.739, 16.213], [4.403, 2.782, 18.157], [7.116, 1.39, 16.178], [1.255, 8.239, 15.845], [9.231, 1.135, 13.632], [7.828, 8.148, 15.359], [7.015, 4.459, 14.194], [8.476, 5.938, 15.024], [8.208, 10.374, 14.539], [0.943, 2.706, 18.128], [0.991, 10.424, 18.262], [0.198, 1.668, 14.936], [1.55, 8.946, 14.101], [0.99, 5.212, 18.243], [6.78, 7.829, 13.447], [7.98, 7.996, 17.953], [6.252, 7.705, 19.826], [5.696, 6.674, 15.64], [4.206, 4.939, 15.636], [1.189, 3.229, 14.861], [4.462, 8.912, 14.246], [2.455, 3.032, 13.424]]}, "run_times": ["melt and quench of 2 cells with the learned potential PET-MAD, 64 runs (168 atoms): 2,176 to 6,065 s each on 4 vCPUs (AMD EPYC, Intel Xeon).", "r²SCAN relaxation in VASP, 128 runs (168 atoms): 936 to 8,833 s each on 16 vCPUs (AMD EPYC, Intel Xeon).", "HSE06 single point in VASP, 4 runs (168 atoms): 1,689 to 2,091 s each on 16 vCPUs (AMD EPYC)."]}